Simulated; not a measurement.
{"formula": "Sr2ZnIn3", "space_group": "Cm", "property": "relaxed structure and formation energy", "method": {"name": "r²SCAN", "program": "dft", "known_error": "On alloys and other crystals with few anions or none in our tests, it missed measured formation enthalpies by 0.05 eV per atom and volumes by 1.5% on average. Its competing phases and elements may have used one too. Put on one zero, their energies agreed within 0.13 meV per atom in nine of ten, but about one magnetic run in fifty ended in another state."}, "notes": ["A learned potential took the relaxation's first steps, and DFT finished it. No distortion of lower symmetry was looked for, except any that an order of spins or orbitals brings, so the crystal may be unstable against one.", "The hull is built from a list of measured and predicted phases of these elements, in the same method. Most of those were relaxed by a learned potential and then loosely by DFT, which in a few left the potential's cell as it was.", "The states at the Fermi level are averaged over about 0.1 eV.", "A label such as Sr1 counts that element's sites, in the structure's order.", "Our list of phases has no other structure of this formula, so none was compared."], "values": {"formation_energy_eV_per_atom": -0.534, "energy_above_hull_meV_per_atom": 4, "cohesive_energy_eV_per_atom": 2.58, "band_gap_eV": 0.0, "states_at_fermi_level_per_eV_per_atom": 0.32, "unenhanced_sommerfeld_coefficient_mJ_per_K2_per_mol_of_atoms": 0.75, "density_g_per_cm3": 5.76, "volume_Å3_per_atom": 28.11, "magnetic_order": "none", "dimensions_of_bonding": 3, "is_polar": true, "nearest_neighbours_Å": {"Zn–In": 2.81, "In–In": 2.95, "Sr–In": 3.37}, "neighbours": {"Sr1": "9 In at 3.38 to 3.69 Å, 3 Zn (1 at 3.50 and 2 at 3.71 Å) and 4 Sr (1 at 4.10, 1 at 4.11 and 2 at 4.27 Å)", "Sr2": "9 In at 3.37 to 3.73 Å, 3 Zn (2 at 3.40 and 1 at 3.52 Å) and 4 Sr (1 at 4.10, 1 at 4.11 and 2 at 4.27 Å)", "Zn": "4 In (2 at 2.81, 1 at 2.83 and 1 at 2.97 Å) and 6 Sr at 3.40 to 3.71 Å", "In1": "3 In (2 at 2.95 and 1 at 3.00 Å), 1 Zn at 2.97 Å and 6 Sr at 3.37 to 3.69 Å", "In2": "1 Zn at 2.83 Å, 3 In (2 at 2.95 and 1 at 3.18 Å) and 6 Sr at 3.38 to 3.73 Å", "In3": "2 Zn at 2.81 Å, 2 In at 3.00 and 3.18 Å and 6 Sr at 3.44 to 3.68 Å"}, "lowest_mixture_of_other_formulas": [{"formula": "SrIn2", "space_group": "P6_3/mmc", "share_of_atoms": 0.6, "formation_energy_eV_per_atom": -0.621, "structure_is_from": "the Materials Project"}, {"formula": "SrIn", "space_group": "Fdd2", "share_of_atoms": 0.2, "formation_energy_eV_per_atom": -0.564, "structure_is_from": "the Materials Project"}, {"formula": "SrZn5", "space_group": "Pnma", "share_of_atoms": 0.2, "formation_energy_eV_per_atom": -0.26, "structure_is_from": "the Materials Project"}], "energy_above_that_mixture_meV_per_atom": 4}, "structure": {"cell": {"a": 11.684, "b": 4.944, "c": 8.076, "beta": 133.7}, "sites": [["Sr", "2a", 0, 0, 0], ["Sr", "2a", 0.0882, 0, 0.5875], ["Zn", "2a", 0.3748, 0, 0.558], ["In", "2a", 0.3819, 0, 0.1972], ["In", "2a", 0.6918, 0, 0.9888], ["In", "2a", 0.7165, 0, 0.4061]], "relaxed_in": "r²SCAN", "before_relaxation": {"source": "a calculated one from the Alexandria database", "space_group": "Cm", "cell": {"a": 11.743, "b": 4.992, "c": 8.109, "beta": 133.5}, "sites": [["Sr", "2a", 0, 0, 0], ["Sr", "2a", 0.0901, 0, 0.589], ["Zn", "2a", 0.3754, 0, 0.5593], ["In", "2a", 0.3823, 0, 0.1984], ["In", "2a", 0.6916, 0, 0.9863], ["In", "2a", 0.717, 0, 0.4065]]}}, "notes_on_the_results": {"notes": ["The formation energy is relative to fcc Sr (ferromagnetic in r²SCAN, unlike the real metal; the moments lower it by about 8 meV per atom), hcp Zn and tetragonal In.", "The relaxed crystal is itself among the listed phases, one from Alexandria.", "No moments survive from a start with parallel spins."]}, "run_times": {"relaxation_and_ground_state": ["The learned potential PET-MAD, first guess at the structure, which DFT may not use (6 atoms): 17 s on 4 vCPUs (AMD EPYC).", "r²SCAN single point, 4 runs (6 atoms): from 16 s (60 k-points, spin-polarised) to 43 s (540 k-points) on 4 vCPUs (AMD EPYC), summing to 1.8 min.", "r²SCAN relaxation, 2 runs (6 atoms, 4 steps): 11 s (256 k-points) and 20 s (540 k-points) on 16 vCPUs (AMD EPYC).", "r²SCAN single point with band energies (6 atoms, 288 k-points, bands at 362 k-points): 23 s on 16 vCPUs (AMD EPYC).", "Together these used 23 vCPU-minutes."]}}